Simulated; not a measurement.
{"formula": "BeBr2", "space_group": "Ibam", "property": "relaxed structure and ground state", "method": {"name": "PBE", "program": "dft", "in_general": "The crystal is relaxed with density functional theory in a plane-wave PAW code, using PBE, a GGA functional, with spin. DFT starts from a learned potential's guess (PET-MAD or PET-OMat) where that lies near the starting structure, and from the starting structure too where the guess goes far. A few collinear magnetic orders are tried wherever a moment survives, and the relaxation keeps the starting symmetry unless such an order lowers it. All this is at 0 K, for perfectly ordered crystals, without zero-point energy, spin–orbit coupling, a Hubbard U or long-range dispersion forces."}, "caution": "Some of these results are doubtful; see the notes after them.", "structure": {"cell": {"a": 6.511, "b": 11.843, "c": 5.587}, "sites": [["Be", "4a", 0, 0, 0.25], ["Br", "8j", 0.1845, 0.1014, 0]], "relaxed_in": "PBE", "starting_structure": "a measured one from the Crystallography Open Database", "before_relaxation": {"space_group": "Ibam", "cell": {"a": 5.569, "b": 10.405, "c": 5.543}, "sites": [["Be", "4a", 0, 0, 0.25], ["Br", "8j", 0.2142, 0.115, 0]]}}, "values": {"volume_Å3_per_atom": 35.9, "density_g_per_cm3": 2.6, "formation_energy_eV_per_atom": -1.043, "band_gap_eV": 5.16, "least_direct_gap_eV": 5.26, "magnetic_order": "none"}, "measured": ["Measured at an unlisted temperature: a = 5.569 Å, b = 10.405 Å and c = 5.543 Å (Zhurnal Neorganicheskoi Khimii 45, 1619, 2000; COD 1526850). The relaxed volume is 34.1% larger. In the measured cell, the relaxed fractional coordinates put every atom within 0.22 Å of its measured place."], "notes_on_the_results": {"notes": ["Relaxed BeBr₂: space group Ibam, 6 atoms in the primitive cell, 35.90 Å³ per atom, 2.60 g/cm³", "Neighbours: Be has 4 Br at 2.20 Å [BeBr₄ tetrahedron, angles 101 to 114°]. Br has 2 Be at 2.20 Å (79° apart). The shortest Be–Be distance is 2.79 Å.", "The strongest bonds, judged by their lengths, form chains, and the shortest contact between those is Br–Br at 4.57 Å.", "Formation energy: −1.043 eV per atom, from hcp Be (space group P6_3/mmc) and solid Br₂ (space group Cmce).", "Magnetism: no moments survive from a start with parallel spins.", "Band gap (PBE): 5.16 eV, indirect, from the zone-boundary point k = (0.5, 0.5, 0) to Γ. The least direct gap is 5.26 eV, at Γ. Here k is in the reciprocal axes of the conventional cell."], "on_the_method": {"caveats": ["Its layers, chains or molecules are all but unbound in this functional, so its volume probably depends on where the relaxation stopped."]}}, "run_times": {"this_calculation": ["PBE single point (6 atoms, 72 k-points, spin-polarised): 4 s on 4 vCPUs (AMD EPYC).", "PBE relaxation, 3 runs (6 atoms): from 4 s (48 k-points, 2 steps) to 8 s (72 k-points, 9 steps) on 4 vCPUs (AMD EPYC), summing to 17 s.", "PBE single point with band energies, 2 runs (6 atoms, 48 k-points): 4 s (bands at 11 k-points) and 5 s (bands at 62 k-points) on 4 vCPUs (AMD EPYC).", "Together these used 2.0 vCPU-minutes."]}}